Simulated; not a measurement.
{"what": "The passage of one Pb atom through monolayer 1H-MoS₂ with two S vacancies, one in each face and as close as they can be.", "series": ["Metals through monolayer 1H-MoS₂ with two S vacancies, one in each face and as close as they can be (the metal changes)", "Pb through openings in monolayer 1H-MoS₂ (the opening changes)", "Pb through sheets with two chalcogen vacancies, one in each face and as close as they can be (the sheet changes)"], "method": "Plane-wave PAW DFT in our DFT code, with a smooth cutoff about 450 eV, Gaussian smearing of 0.01 eV, a dipole correction and a search for lower electronic states at each minimum and top. Structures, and every value that names no other method, are from r²SCAN+rVV10 on Γ alone, at its own lattice constant. The values of HSE06+rVV10, rev-vdW-DF2, RPBE are single points at those structures, and not their own minima or saddles. HSE06's rVV10 has our DFT code's own fitted damping. RPBE has no dispersion. Each value under energies includes the change that r²SCAN+rVV10 gave on a Γ-centred 3×3 k-mesh. The periodic cell is neutral, with one guest, and the sheet free-standing, with no substrate, metal film or field. Energies are static, with no zero-point or thermal terms, and with collinear spin and no spin–orbit coupling.", "search": "The learned potential PET-MAD-S 1.6 proposed the structures: it dropped the atom on up to ten spots of each face (or of one, where they're alike) and put it at 16 random places in the sheet, all within 2.4 Å of the defect's middle, and relaxed 6 ways through, of which 2 had their minima relaxed in DFT. The minima and tops given here were then relaxed in r²SCAN+rVV10, with every atom free and the cell fixed, the tops by a climbing elastic band. The atom was also dropped into the widest channel in r²SCAN+rVV10 itself. The path is the lowest over all those hops, which may be joined through copies by symmetry. Hops that looked far lower than the highest weren't climbed. No path was tried on which the atom stays behind in place of one of the sheet's, so a lower route may exist.", "lab_check": "The barriers are unchecked, as we found no measured one for a metal's passage through a known opening. Against related measurements, mostly on supported sheets or bulk crystals, r²SCAN+rVV10 missed two of our marks. Taking a top under the free atom's energy plus 0.3 eV as passable, it gave 4 of 5 reported outcomes (3 of them inferred with DFT's help), but not the only one that was blocked, Au at bilayer silica. For K on graphene it gave a binding 46% (0.46 eV) stronger, and a height just over 7% lower, than those on graphite, against marks of 25% and 7%. It met our marks on 6 bond lengths in graphene's holes (1.2% off on average; 4 are EXAFS fits of N-doped carbon powders) and on adatoms' sites and magnetism (5 of 6 right, but not Co's site).", "known_errors": "The search can miss a lower path or minimum. A second one, with other random starts and twice the effort, moved 5 of 58 random cases' barriers by over 0.1 eV: one down by 0.4 eV (53%), and four up by 8 to 14%. Another learned potential led DFT to a barrier over 0.1 eV lower in 2 of 27 (by 4 to 5%), and to such a deeper minimum in 1 of 28 (by 7% of its binding). Cells about twice as large moved 10 barriers by 0.05 eV on average (1.5% of their mean, but 45% of the smallest), and their binding energies by up to 7%, though the cases that depend most on the k-mesh weren't among them. In 4 cases VASP, on the same structures, differed by up to 0.02 eV in the barrier (at most 8%) and up to 0.13 eV in the binding energy (29% of that one).", "definitions": "A minimum counts if the guest has pulled none of the sheet's atoms from its place and lies within 3.2 Å of the defect's axis, or else only where no other was found. A landing is the lowest such one that an atom dropped from that side relaxed into, which can lie within the sheet, or at which the proposed paths stopped at over 2.1 Å from the middle on that side, if the way from there has the same top. A barrier is the path's top over that landing, so it leaves out the energy to get away again afterwards. The binding energy is the free atom's and the empty sheet's, less that of the deepest minimum that counts, which needn't lie on the path. A height is over the sheet's middle plane, as that lies about the atom. The solid metal is fcc Pb.", "empty_sheet": {"cell": "Mo27S52", "unstrained_lattice_constant_A": 3.172, "faces_are_alike": true, "widest_straight_channel_radius_to_the_nuclei_A": 1.73, "cell_moment_muB": {"r²SCAN+rVV10": 0.0, "HSE06+rVV10": 0.0, "rev-vdW-DF2": 0.0, "RPBE": 0.0}, "highest_filled_and_lowest_empty_level_from_the_upper_vacuum_eV": {"r²SCAN+rVV10": [-6.07, -4.88], "HSE06+rVV10": [-6.38, -4.7]}, "about": "This is the lowest form that was found from starts near the plain cut. One whose atoms have hopped to other sites could be lower.", "largest_move_as_the_opening_relaxed_A": 0.18}, "free_atom_moment_muB": {"r²SCAN+rVV10": 2.0, "HSE06+rVV10": 2.0, "rev-vdW-DF2": 2.0, "RPBE": 2.0}, "energies": {"barrier_from_above_eV": {"r²SCAN+rVV10": 4.55, "HSE06+rVV10": 3.9, "rev-vdW-DF2": 4.58, "RPBE": 4.98}, "binding_energy_eV": {"r²SCAN+rVV10": 3.05, "HSE06+rVV10": 3.4, "rev-vdW-DF2": 3.05, "RPBE": 2.17}, "top_over_the_free_atom_eV": {"r²SCAN+rVV10": 1.49, "HSE06+rVV10": 0.5, "rev-vdW-DF2": 1.53, "RPBE": 2.8}, "deepest_minimum_over_the_solid_metal_eV": {"r²SCAN+rVV10": 0.05}, "top_over_the_solid_metal_eV": {"r²SCAN+rVV10": 4.6}, "deepest_minimum_over_an_adatom_on_the_perfect_sheet_eV": {"r²SCAN+rVV10": -1.94, "HSE06+rVV10": -2.29, "rev-vdW-DF2": -1.89, "RPBE": -1.58}, "top_over_an_adatom_on_the_perfect_sheet_eV": {"r²SCAN+rVV10": 2.61, "HSE06+rVV10": 1.61, "rev-vdW-DF2": 2.69, "RPBE": 3.4}}, "agreement": {"barrier_from_above": "The 4 functionals span 1.08 eV (24% of r²SCAN+rVV10's value), and agree on the sign.", "binding_energy": "The 4 functionals span 1.23 eV (40% of r²SCAN+rVV10's value), and agree on the sign.", "top_over_the_free_atom": "The 4 functionals span 2.30 eV (154% of r²SCAN+rVV10's value), and agree on the sign."}, "rates": {"about": "log₁₀ of the passages a second of an atom at the upper landing, by Arrhenius's law with an assumed, and not calculated, attempt frequency of 10¹³ per second. It leaves out getting away on the far side, and the atom's leaving by easier ways.", "at_100_C": {"r²SCAN+rVV10": -48.5, "HSE06+rVV10": -39.7, "rev-vdW-DF2": -48.9, "RPBE": -54.3, "spread_in_decades": 14.6}, "at_400_C": {"r²SCAN+rVV10": -21.1, "HSE06+rVV10": -16.2, "rev-vdW-DF2": -21.3, "RPBE": -24.3, "spread_in_decades": 8.1}}, "landing_from_above": {"height_A": 2.53, "nearest_neighbours_A": {"Mo": [3.04, 3.04, 3.08]}, "guest_hirshfeld_moment_muB": 0.0, "guest_bader_charge_e": 0.63, "largest_move_of_a_sheet_atom_A": 0.14, "cell_moment_muB": {"r²SCAN+rVV10": 0.0, "HSE06+rVV10": 0.0, "rev-vdW-DF2": 0.0, "RPBE": 0.0}, "highest_filled_and_lowest_empty_level_from_the_upper_vacuum_eV": {"r²SCAN+rVV10": [-5.25, -4.66], "HSE06+rVV10": [-5.53, -4.53]}}, "top_of_the_path": {"height_A": -0.75, "nearest_neighbours_A": {"Mo": [2.59, 2.62, 2.62]}, "guest_hirshfeld_moment_muB": 0.0, "guest_bader_charge_e": 0.11, "sheet_bonds_made": ["Mo–S from 4.14 to 2.63 Å", "Mo–S from 4.14 to 2.51 Å"], "largest_move_of_a_sheet_atom_A": 1.63, "cell_moment_muB": {"r²SCAN+rVV10": 0.0, "HSE06+rVV10": 0.0, "rev-vdW-DF2": 0.0, "RPBE": 0.0}, "highest_filled_and_lowest_empty_level_from_the_upper_vacuum_eV": {"r²SCAN+rVV10": [-5.63, -5.0], "HSE06+rVV10": [-5.93, -4.85]}, "energy_of_bending_the_sheet_alone_eV": 4.92}, "path": {"about": "From above to below, in r²SCAN+rVV10, without the finer mesh. Energies count from the landing from above, and the images' include the smearing's entropy.", "steps": [{"minimum_eV": 0.0, "height_A": 2.53, "nearest_neighbours_A": {"Mo": [3.04, 3.04, 3.08]}}, {"hop": "climbed", "top_eV": 4.52, "images_height_A": [2.53, 2.47, 2.13, 1.2, 0.2, -0.75, -1.9, -2.43, -2.53], "images_eV": [0.0, 0.3, 3.1, 4.45, 4.5, 4.52, 3.72, 0.57, 0.0], "images_cell_moment_muB": [0, 0, 0, 0, 0, 0, 0, 0, 0]}, {"minimum_eV": 0.0, "height_A": -2.53, "nearest_neighbours_A": {"Mo": [3.04, 3.04, 3.08]}}], "crosses_this_far_from_the_axis_A": 0.8}, "structures": {"about": "Cartesian positions in Å, from r²SCAN+rVV10, of the guest and of 24 of the sheet's atoms about its way.", "cell": [[14.276, 8.242, 0.0], [-14.276, 8.242, 0.0], [0.0, 0.0, 17.0]], "empty": ["Mo 3.12 -1.80 0.00", "Mo 1.43 0.82 0.00", "S 3.05 0.02 1.55", "S 3.05 0.02 -1.55", "Mo 4.71 0.92 0.00", "Mo -1.43 0.82 0.00", "Mo -3.15 3.62 0.00", "S -1.54 2.63 1.55", "S -1.54 2.63 -1.55", "Mo 0.00 3.60 0.00", "S 1.54 2.63 1.55", "S 1.54 2.63 -1.55", "Mo 3.15 3.62 0.00", "Mo -1.56 -4.54 0.00", "Mo -3.12 -1.80 0.00", "S -1.51 -2.65 1.55", "S -1.51 -2.65 -1.55", "Mo 1.56 -4.54 0.00", "Mo 0.00 -1.65 0.00", "S 1.51 -2.65 1.55", "S 1.51 -2.65 -1.55", "Mo -4.71 0.92 0.00", "S -3.05 0.02 1.55", "S -3.05 0.02 -1.55"], "landing_from_above": ["Pb 0.06 0.04 2.54", "Mo 3.15 -1.78 0.01", "Mo 1.55 0.89 -0.02", "S 3.13 0.04 1.56", "S 3.13 0.01 -1.56", "Mo 4.76 0.93 -0.02", "Mo -1.50 0.70 0.01", "Mo -3.13 3.59 0.01", "S -1.51 2.59 1.55", "S -1.51 2.60 -1.52", "Mo 0.04 3.62 0.01", "S 1.60 2.69 1.56", "S 1.57 2.70 -1.56", "Mo 3.18 3.65 -0.02", "Mo -1.58 -4.56 0.00", "Mo -3.18 -1.84 0.01", "S -1.59 -2.70 1.58", "S -1.57 -2.68 -1.56", "Mo 1.55 -4.51 0.01", "Mo -0.14 -1.65 0.01", "S 1.49 -2.60 1.55", "S 1.50 -2.60 -1.52", "Mo -4.74 0.91 0.00", "S -3.13 -0.03 1.58", "S -3.10 -0.02 -1.56"], "top_of_the_path": ["Pb 0.65 0.38 -0.83", "Mo 3.17 -1.92 -0.08", "Mo 2.82 1.63 -0.19", "S 3.26 -0.06 1.45", "S 3.50 -0.14 -1.71", "Mo 5.09 0.66 -0.03", "Mo -1.82 0.81 -0.07", "Mo -3.19 3.62 0.00", "S -1.57 2.64 1.49", "S -1.65 2.71 -1.60", "Mo -0.07 3.71 -0.08", "S 1.58 2.85 1.45", "S 1.62 3.10 -1.71", "Mo 3.12 4.08 -0.03", "Mo -1.67 -4.59 0.02", "Mo -3.22 -1.86 -0.01", "S -1.65 -2.74 1.60", "S -1.71 -2.82 -1.62", "Mo 1.54 -4.57 0.00", "Mo -0.21 -1.98 -0.07", "S 1.50 -2.67 1.49", "S 1.52 -2.78 -1.60", "Mo -4.82 0.85 0.02", "S -3.20 -0.06 1.60", "S -3.29 -0.07 -1.62"]}, "run_times": ["relaxation with r²SCAN+rVV10 in our DFT code (3 atoms): 6 s on 8 vCPUs (AMD EPYC).", "starting structures, relaxed by the learned potential PET-MAD-S 1.6 (79 atoms): 47 s on 4 vCPUs (AMD EPYC).", "r²SCAN+rVV10 relaxations in our DFT code, with searches for lower electronic states, 17 runs (79 to 80 atoms): 88 to 350 s each on 16 vCPUs (AMD EPYC).", "a search for resting places and paths, by the learned potential PET-MAD-S 1.6 (80 atoms): 539 s on 8 vCPUs (Intel Xeon).", "r²SCAN+rVV10 climbing elastic band in our DFT code, with a search for lower electronic states at its top, 2 runs (80 atoms): 489 to 788 s each on 16 vCPUs (AMD EPYC).", "single points in our DFT code, with searches for lower electronic states, by r²SCAN+rVV10, rev-vdW-DF2, RPBE, 4 runs (1 to 80 atoms): 247 to 609 s each on 16 vCPUs (AMD EPYC).", "HSE06+rVV10 single point in our DFT code, started from r²SCAN+rVV10's, with searches for lower electronic states, 2 runs (80 atoms): 3,494 to 3,511 s each on 16 vCPUs (Intel Xeon, Intel Xeon 6975P-C).", "single points in our DFT code, with searches for lower electronic states, by r²SCAN+rVV10 (79 atoms): 477 s on 16 vCPUs (Intel Xeon).", "HSE06+rVV10 single point in our DFT code, started from r²SCAN+rVV10's, with searches for lower electronic states (1 atoms): 20 s on one H200.", "HSE06+rVV10 single point in our DFT code, started from r²SCAN+rVV10's, with searches for lower electronic states (79 atoms): 34 s on one H100.", "r²SCAN+rVV10 relaxation of the solid metal in our DFT code (1 atoms): 16 s on 8 vCPUs (AMD EPYC)."]}